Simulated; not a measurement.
{"formula": "KCe(CO3)(PO4)", "space_group": "P2_1", "property": "band gap", "method": {"name": "HSE06, without phonons or spin–orbit coupling, but for the values that name the coupling", "program": "dft", "known_error": "In our three tests on gaps that end in an empty f level, HSE06 without spin–orbit coupling lay 0 to 1.1 eV above the measured optical gap."}, "notes": ["Coordinates of k are in the reciprocal axes of the conventional cell."], "caution": "The crystal's structure or ground state is in some doubt; see the notes after the results.", "values": {"band_gap_eV": 2.81, "gap_type": "indirect, but nearly direct", "valence_top_at": "zone-boundary point k = (0.5, 0, 0)", "conduction_bottom_at": "Γ", "least_direct_gap_eV": 2.84, "least_direct_gap_at": "zone-boundary point k = (0.5, 0, 0)", "band_gap_with_spin_orbit_eV": 2.72}, "structure": {"cell": {"a": 4.404, "b": 6.966, "c": 10.318, "beta": 88.51}, "sites": [["K", "2a", 0.1502, 0, 0.1465], ["Ce", "2a", 0.2343, 0.9637, 0.6632], ["C", "2a", 0.5673, 0.9421, 0.898], ["P", "2a", 0.3586, 0.4644, 0.5882], ["O", "2a", 0.24, 0.4701, 0.4488], ["O", "2a", 0.278, 0.9772, 0.8835], ["O", "2a", 0.2625, 0.6414, 0.6688], ["O", "2a", 0.2564, 0.2854, 0.6651], ["O", "2a", 0.2964, 0.9627, 0.4355], ["O", "2a", 0.284, 0.4262, 0.2135], ["O", "2a", 0.3228, 0.4211, 0.994]], "relaxed_in": "r²SCAN", "starting_structure": "a calculated one from the Alexandria database"}, "ground_state": {"method": "r²SCAN", "program": "dft", "energy_above_hull_meV_per_atom": 24, "band_gap_eV": 1.39, "magnetic_order": "none"}, "notes_on_the_results": {"notes": ["The gap with spin–orbit coupling is HSE06's, less the 0.09 eV that the coupling takes from the gap in r²SCAN on this structure.", "The remaining notes are on the crystal's structure and ground state.", "The crystal's relaxation moved far from the starting structure."]}, "run_times": {"this_property": ["HSE06 single point with band energies (22 atoms, 48 k-points, bands at 4 k-points): 9.1 min on 16 vCPUs (Intel Xeon).", "r²SCAN+SOC single point with band energies (22 atoms, 30 k-points, with a search for the band edges over many further k-points): 2.3 min on 16 vCPUs (Intel Xeon).", "Together these used 3.0 vCPU-hours.", "Of these, the runs added for a study of the band edges with spin–orbit coupling (methods run: r²SCAN+SOC) used 37 vCPU-minutes.", "A calculation may also rest on runs that weren't added for it."]}}